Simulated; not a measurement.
{"material": "amorphous As₂₂Ge₁₅Te₆₃", "nominal_atomic_percent": {"As": 22.0, "Ge": 15.0, "Te": 63.0}, "how_its_cells_were_made": "A learned potential (a NEP) cooled 6 melts of about 100 atoms (starting temperature 1200 K) at 0.7 K/ps, under 0.3 GPa, and another, PET-MAD, annealed them. VASP, in r²SCAN+rVV10 without spin, then relaxed each glass's atoms and volume at 0 K. The melts were cooled under a load, which was chosen to bring six trial glasses near their measured densities. So fast a quench leaves more disorder than a real glass has, and the composition may really crystallise or unmix.", "cell": "Number 2 of 6. One cell's values scatter about the glass's.", "atoms_in_the_cell": {"As": 22, "Ge": 15, "Te": 63}, "structure": {"method": "A learned potential's quench, last relaxed in r²SCAN+rVV10 by our DFT code.", "cubic_cell_side_angstrom": 14.972, "positions_angstrom": {"As": [[0.65, 8.89, 3.84], [14.42, 14.66, 8.1], [10.23, 11.62, 12.9], [2.77, 10.58, 12.81], [13.43, 13.07, 11.67], [12.59, 7.84, 5.17], [9.93, 12.57, 6.72], [12.92, 9.71, 6.81], [7.19, 13.52, 8.96], [14.92, 0.85, 10.25], [12.59, 0.33, 10.95], [7.51, 14.12, 13.66], [0.81, 3.02, 4.36], [14.42, 12.08, 2.25], [6.12, 12.52, 12.39], [11.69, 7.48, 12.1], [10.91, 3.41, 10.23], [7.91, 6.53, 13.92], [3.98, 8.32, 1.49], [8.71, 10.1, 11.64], [2.23, 5.2, 4.15], [2.8, 1.51, 2.05]], "Ge": [[8.06, 13.52, 5.36], [8.83, 10.55, 7.75], [3.85, 8.29, 6.06], [2.08, 6.68, 13.09], [9.63, 5.19, 0.11], [1.18, 1.35, 13.37], [5.11, 3.63, 9.51], [4.55, 5.2, 2.97], [12.38, 0.34, 2.25], [3.39, 8.34, 9.88], [7.91, 5.02, 11.96], [13.19, 12.53, 4.33], [13.56, 3.88, 12.79], [2.45, 1.62, 7.51], [9.53, 8.19, 13.06]], "Te": [[6.01, 14.26, 2.11], [8.41, 8.79, 5.88], [14.84, 11.26, 5.94], [13.46, 5.92, 6.77], [13.38, 0.13, 4.65], [10.93, 11.15, 4.71], [1.0, 13.83, 11.65], [7.15, 12.05, 3.38], [14.88, 8.4, 8.3], [5.18, 14.16, 10.54], [5.98, 14.22, 6.76], [12.9, 13.33, 0.52], [2.86, 2.38, 10.01], [5.95, 9.94, 0.61], [4.59, 5.85, 0.45], [9.0, 0.88, 4.56], [6.49, 3.37, 3.4], [4.69, 8.97, 12.07], [1.89, 10.33, 9.12], [13.4, 4.26, 10.21], [0.29, 3.0, 6.93], [13.35, 3.92, 3.85], [0.05, 7.86, 11.81], [13.3, 12.48, 9.12], [8.26, 3.35, 7.29], [10.82, 2.49, 7.73], [8.14, 2.48, 12.52], [1.94, 14.04, 7.42], [13.61, 9.6, 2.21], [4.13, 12.47, 14.08], [3.82, 10.85, 5.66], [9.01, 2.74, 0.26], [1.0, 6.65, 2.36], [2.09, 6.1, 10.25], [4.84, 4.77, 7.19], [10.48, 9.8, 9.7], [13.05, 9.51, 13.12], [10.4, 5.88, 2.51], [8.63, 12.03, 14.93], [9.89, 14.59, 2.28], [2.67, 10.59, 3.13], [3.89, 1.52, 12.97], [4.95, 2.01, 0.53], [12.15, 5.8, 14.13], [6.5, 10.97, 8.78], [1.36, 14.88, 0.67], [5.47, 7.37, 4.17], [10.5, 7.07, 6.55], [5.37, 7.86, 8.19], [8.42, 5.06, 4.4], [5.41, 5.44, 11.35], [9.42, 13.94, 11.85], [7.13, 1.95, 9.5], [10.26, 9.21, 0.41], [3.68, 14.52, 3.67], [9.65, 5.72, 10.12], [4.3, 2.34, 5.83], [12.38, 1.61, 13.28], [0.88, 4.29, 13.98], [13.27, 2.67, 1.4], [1.53, 6.92, 6.3], [7.97, 8.39, 1.89], [1.93, 9.3, 14.96]]}}, "density": {"method": "The volume that VASP's r²SCAN+rVV10 gave after the learned potential's quench.", "known_error": "It was about 4% under the measured density in 32 chalcogenide glasses and films.", "g_per_cm3": 5.33}, "thermal_conductivity": {"method": "Calculated by the harmonic theory of Allen and Feldman, in r²SCAN+rVV10 without spin, by our plane-wave PAW DFT code. That relaxed the cell's atoms again at its volume, to 0.003 eV/Å, and found its force constants by perturbation theory, at 300 eV and Γ. They were interpolated to 4×4×4 wavevectors, with the long-ranged forces of the Born charges. A mode's diffusivity sums its couplings to the others by the heat flux, and we gave that sum's delta function a Gaussian's standard deviation of 0.28 meV, which is four spacings of the lower half of the modes. The modes have Bose–Einstein statistics, and the structure is frozen at every temperature. Anharmonicity, the long free paths of sound waves, any electrons' heat and a film's interfaces are left out.", "known_error": "It usually reads low, and it failed its check on changes. For about 35 chalcogenide glasses and films at room temperature, it gave a median of about 0.75 of the measured value, and 0.6 to 1.15 for eight in ten. Most bulk selenides read about 0.7, as did Ge₂Sb₂Te₅, the best-measured film, while one laboratory's films and two Te-rich glasses mostly read high. It followed the changes among bulk Ge–Ga–Se glasses, but among like tellurides it did worse than assuming none. Other temperatures are unchecked, and many such glasses soften or crystallise below 600 K.", "at_300_k_w_per_m_k": 0.122, "along_x_y_and_z_at_300_k_w_per_m_k": [0.114, 0.119, 0.133], "by_temperature_w_per_m_k": {"100 K": 0.115, "150 K": 0.119, "200 K": 0.121, "250 K": 0.122, "300 K": 0.122, "400 K": 0.123, "500 K": 0.123, "600 K": 0.123}}, "dielectric_response": {"method": "Perturbation theory in r²SCAN+rVV10 by our DFT code, on one shifted k-point, with the ions' part from the harmonic modes at Γ. One soft mode can dominate that part in a cell.", "known_error": "These weren't checked against measurements, and defect levels in a quenched cell's gap can inflate them. In 99 chalcogenide cells the electronic constant was a median 6% above that of a method in VASP, and the static one 9%. In this cell, the program warned that the k-points may be too few for this response.", "electronic_dielectric_constant": 16.3, "static_dielectric_constant": 26.1, "mean_born_charges_e": {"As": 0.84, "Ge": 2.03, "Te": -0.78}}, "run_times": ["r²SCAN+rVV10 relaxation, perturbation theory with a field and Allen–Feldman sums in our DFT code (100 atoms): 2,831 s on 16 vCPUs (AMD EPYC)."]}